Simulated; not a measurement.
{"material": "Cu₃Au(111) on TiO₂(100) (rutile structure)", "family": "metal films on oxides and halides", "design": {"metal": "Cu3Au(111)", "substrate": "TiO2(100)"}, "interface": "Cu₃Au(111) on TiO₂(100) (rutile structure)", "metal_structure": "L1₂", "model": "A clean film on a clean face, at 0 K. It is strained to a common cell with at least six of its atoms to a layer, and never to a smaller one or a multiple of that, even where the two lattices match, so it usually meets the face at many different sites. The work of adhesion is the work to part them, or twice the metal's surface energy if that is less. The contact angle follows from it by the Young–Dupré equation.", "method": "r²SCAN+rVV10 with PAW, in the DFT code. The film was then moved to a slab of eight layers, relaxed beforehand in the face's smallest cell. The work to part, the DFT structure and the distances are on those eight layers, and the ceramic's surface energy is on four. Each material's crystal, the ceramic's surface energy, the metal's and an insulator's band edges were calculated once beforehand, and aren't among this design's timed runs. The crystals and edges are from the DFT code, and a surface energy whose method isn't given above is from the DFT code.", "check_against_measurements": {"summary": "The work of adhesion was compared with published wetting, mostly read at second hand (Harding 1970, Ogino 1973, Li 1992, Gladkikh 2015, and others). Nearly all is of liquid drops, whose works were divided by 0.78, the median ratio of the liquids' measured tensions to the calculated surface energies. On 46 pairs, changes were 0.73 J/m² off, against 0.84 for predicting none, but changes of substrate alone were no better than predicting none, and Fe, Co and Ni on silica came out about 1 J/m² too low. So the least change is supported only for a change of metal. A single contact angle, fitted to all pairs, does better, at 0.60. Pairs that reacted in the laboratory were left out, though some are allowed here, such as Ti on MgO. The angle was not scored, and the height and the barrier are unchecked. Three pairs that were found later, on Y₂O₃ and BaTiO₃, were missed by 0.4 to 0.6 J/m², and leave those figures nearly as they are. Only 16 of the listed crystals were compared, so the rest are unchecked, as are films of Sb, Bi and compounds.", "properties": {"work of adhesion": {"bar": "missed, with an error in a change of 0.73 J/m² where at most 0.45 was allowed, and 73% of signs right where 80% were needed", "least_change_taken_as_resolved": "0.8 J/m²"}}, "failed": {"a work of adhesion's change between two substrates": "an error in a change of 0.68 J/m², against a bar of 0.45 and 0.60 for predicting no change"}}, "warnings": ["There is no Hubbard U, and no spin unless the metal is a magnet, so electrons that pass to the oxide's cations are poorly described.", "The film is perfectly ordered, and none of its elements is let gather at a face. Its contact angle is only formal."], "caution": "Some of these results are doubtful; see the notes after them.", "work_of_adhesion_J_per_m2": 0.82, "work_to_part_J_per_m2": 0.82, "work_to_part_before_sides_relax_J_per_m2": null, "work_to_part_by_PET_MAD_J_per_m2": null, "given_back_as_sides_relax_J_per_m2": null, "contact_angle_degrees": 120, "metal_surface_energy_J_per_m2": 1.63, "ceramic_surface_energy_mean_of_both_faces_J_per_m2": 1.16, "first_layer_above_highest_ceramic_atom_angstrom": 1.91, "first_layer_to_nearest_ceramic_atom": {"Au–O": {"least_angstrom": 3.02, "mean_angstrom": 3.12, "film_atoms": 4, "film_atoms_near_the_least": 4, "near_means_within_angstrom": 0.35}, "Au–Ti": {"least_angstrom": 3.53, "mean_angstrom": 3.59, "film_atoms": 4, "film_atoms_near_the_least": 4, "near_means_within_angstrom": 0.35}, "Cu–O": {"least_angstrom": 1.97, "mean_angstrom": 2.45, "film_atoms": 12, "film_atoms_near_the_least": 7, "near_means_within_angstrom": 0.35}, "Cu–Ti": {"least_angstrom": 3.09, "mean_angstrom": 3.34, "film_atoms": 12, "film_atoms_near_the_least": 8, "near_means_within_angstrom": 0.35}}, "in_the_top_angstrom_of_a_cell_of_the_bare_face": "1 O and 1 Ti", "area_angstrom2": 94.7, "film_principal_strains": [0.0382, -0.0464], "angle_as_laid_between_film_shortest_in_plane_bond_and_face_shortest_repeat_degrees": 0.0, "k_mesh": [5, 2, 1], "electron_barrier_with_HSE06_edges_eV": null, "ceramic_HSE06_gap_on_its_mesh_eV": 3.39, "barrier_range_over_the_middle_atoms_eV": null, "barrier_definition": "The bulk's HSE06 conduction edge, lined up on the electrostatic potential at the slab's middle atoms, less the slab's r²SCAN+rVV10 Fermi level. The range is the span of those atoms' line-ups. That span is between single sites of a thin, relaxed slab, and isn't the mean's error. In 173 test designs the innermost atoms alone moved the mean by at most about 0.25 eV.", "bulk_HSE06_and_r2SCAN_edges_seconds_on_16_CPUs": 7, "crystals": ["Cu₃Au is indexed in Pm-3m, with a = 3.716 Å, as DFT relaxed it. It started from the Crystallography Open Database's entry 9013496, which PET-MAD relaxed first."], "structure_relaxed_by_PET_MAD": {"cell_angstrom": [[-4.583, 2.952, 0.0], [-9.167, -14.759, 0.0], [0.0, 0.0, 28.367]], "elements": ["O", "O", "O", "O", "O", "O", "O", "Ti", "Ti", "Ti", "Ti", "Ti", "Ti", "Ti", "O", "O", "O", "O", "O", "O", "O", "O", "O", "O", "O", "O", "O", "O", "Ti", "Ti", "Ti", "Ti", "Ti", "Ti", "Ti", "O", "O", "O", "O", "O", "O", "O", "O", "O", "O", "O", "O", "O", "O", "Ti", "Ti", "Ti", "Ti", "Ti", "Ti", "Ti", "O", "O", "O", "O", "O", "O", "O", "O", "O", "O", "O", "O", "O", "O", "Ti", "Ti", "Ti", "Ti", "Ti", "Ti", "Ti", "O", "O", "O", "O", "O", "O", "O", "Cu", "Cu", "Cu", "Cu", "Cu", "Cu", "Cu", "Cu", "Cu", "Cu", "Cu", "Cu", "Au", "Au", "Au", "Au", "Cu", "Cu", "Cu", "Cu", "Cu", "Cu", "Cu", "Cu", "Cu", "Cu", "Cu", "Cu", "Au", "Au", "Au", "Au", "Cu", "Cu", "Cu", "Cu", "Cu", "Cu", "Cu", "Cu", "Cu", "Cu", "Cu", "Cu", "Au", "Au", "Au", "Au", "Cu", "Cu", "Cu", "Cu", "Cu", "Cu", "Cu", "Cu", "Cu", "Cu", "Cu", "Cu", "Au", "Au", "Au", "Au"], "positions_angstrom": [[-12.134, -11.807, 5.5], [-7.551, -11.807, 5.5], [-7.551, -5.904, 5.5], [-7.551, -8.856, 5.5], [-7.551, -2.952, 5.5], [-2.968, 0.0, 5.5], [-2.968, -2.952, 5.5], [-11.637, -10.331, 6.474], [-7.053, -10.331, 6.474], [-7.053, -4.427, 6.474], [-7.053, -7.379, 6.474], [-7.053, -1.476, 6.474], [-2.47, 1.476, 6.474], [-2.47, -1.476, 6.474], [-10.448, -11.808, 7.274], [-10.448, -8.856, 7.274], [-5.864, -5.904, 7.274], [-5.864, -8.856, 7.274], [-5.864, -2.952, 7.274], [-1.281, -0.001, 7.274], [-5.864, -0.001, 7.274], [-12.827, -10.331, 7.854], [-8.244, -10.331, 7.854], [-8.244, -4.428, 7.854], [-8.244, -7.38, 7.854], [-3.66, -4.428, 7.854], [-3.66, 1.476, 7.854], [-3.66, -1.476, 7.854], [-9.301, -11.806, 8.718], [-9.301, -8.855, 8.718], [-4.718, -5.903, 8.718], [-9.301, -5.903, 8.718], [-4.718, -2.951, 8.718], [-0.134, 0.001, 8.718], [-4.718, 0.001, 8.718], [-10.064, -10.331, 9.639], [-10.064, -7.38, 9.639], [-5.48, -4.428, 9.639], [-5.48, -7.38, 9.639], [-5.48, -1.476, 9.639], [-10.064, -13.283, 9.639], [-5.48, 1.476, 9.639], [-12.346, -11.803, 10.228], [-7.763, -11.811, 10.235], [-7.772, -5.909, 10.218], [-7.769, -8.859, 10.227], [-7.772, -2.952, 10.209], [-3.182, 0.002, 10.217], [-3.185, -2.949, 10.208], [-11.529, -10.328, 11.074], [-6.958, -10.327, 11.074], [-6.958, -4.424, 11.049], [-6.959, -7.375, 11.062], [-6.955, -1.47, 11.044], [-2.367, 1.479, 11.059], [-2.365, -1.474, 11.051], [-10.457, -11.809, 11.972], [-10.464, -8.855, 11.991], [-5.882, -5.9, 11.944], [-5.884, -8.848, 11.959], [-5.884, -2.95, 11.928], [-1.292, -0.008, 11.949], [-5.874, -0.003, 11.936], [-12.673, -10.34, 12.601], [-8.099, -10.327, 12.596], [-8.085, -4.423, 12.575], [-8.099, -7.379, 12.596], [-3.5, -4.419, 12.571], [-3.5, 1.47, 12.579], [-3.498, -1.485, 12.576], [-9.249, -11.824, 13.317], [-9.255, -8.848, 13.337], [-4.661, -5.885, 13.278], [-9.253, -5.887, 13.295], [-4.679, -2.95, 13.269], [-0.089, -0.02, 13.296], [-4.661, -0.017, 13.276], [-9.797, -10.349, 14.383], [-9.843, -7.336, 14.357], [-5.256, -4.408, 14.318], [-5.231, -7.337, 14.334], [-5.258, -1.484, 14.313], [-9.852, -13.32, 14.341], [-5.231, 1.439, 14.339], [-14.385, -6.071, 16.469], [-18.94, -18.712, 16.332], [-19.015, -13.389, 16.316], [-14.482, -11.043, 16.306], [-14.458, -8.498, 16.414], [-19.008, -21.258, 16.326], [-19.034, -16.014, 16.316], [-14.486, -13.639, 16.33], [-12.195, -7.454, 16.507], [-21.368, -17.08, 16.502], [-16.835, -14.807, 16.52], [-16.829, -9.611, 16.512], [-12.161, -10.005, 16.402], [-21.283, -19.667, 16.396], [-16.73, -17.43, 16.404], [-16.764, -12.202, 16.4], [-12.92, -8.756, 18.575], [-22.065, -18.361, 18.56], [-17.483, -16.143, 18.569], [-17.507, -10.96, 18.568], [-12.933, -11.326, 18.574], [-12.894, -6.168, 18.598], [-17.46, -18.722, 18.582], [-17.484, -13.535, 18.583], [-15.218, -7.294, 18.583], [-19.728, -19.86, 18.514], [-19.723, -14.69, 18.5], [-15.177, -12.455, 18.511], [-15.204, -9.875, 18.561], [-10.607, -7.669, 18.58], [-19.744, -17.288, 18.526], [-15.18, -15.047, 18.521], [-15.99, -8.603, 20.722], [-20.574, -21.149, 20.722], [-20.574, -15.983, 20.722], [-15.99, -13.769, 20.722], [-11.407, -8.972, 20.722], [-20.574, -18.566, 20.722], [-15.991, -16.352, 20.722], [-15.991, -11.186, 20.722], [-13.699, -10.079, 20.722], [-22.866, -19.673, 20.722], [-18.282, -17.459, 20.722], [-18.282, -12.293, 20.722], [-13.699, -7.496, 20.722], [-18.282, -20.042, 20.722], [-18.282, -14.876, 20.722], [-13.699, -12.662, 20.722], [-14.463, -6.144, 22.867], [-19.046, -18.689, 22.867], [-19.046, -13.523, 22.867], [-14.463, -11.309, 22.867], [-14.463, -8.726, 22.867], [-19.046, -21.272, 22.867], [-19.046, -16.106, 22.867], [-14.463, -13.892, 22.867], [-12.171, -7.619, 22.867], [-21.338, -17.213, 22.867], [-16.754, -14.999, 22.867], [-16.754, -9.833, 22.867], [-12.171, -10.202, 22.867], [-21.338, -19.796, 22.867], [-16.754, -17.582, 22.867], [-16.754, -12.416, 22.867]]}, "structure_relaxed_by_DFT": {"cell_angstrom": [[-4.583, 2.952, 0.0], [-9.167, -14.759, 0.0], [0.0, 0.0, 37.48]], "elements": ["O", "O", "O", "O", "O", "O", "O", "Ti", "Ti", "Ti", "Ti", "Ti", "Ti", "Ti", "O", "O", "O", "O", "O", "O", "O", "O", "O", "O", "O", "O", "O", "O", "Ti", "Ti", "Ti", "Ti", "Ti", "Ti", "Ti", "O", "O", "O", "O", "O", "O", "O", "O", "O", "O", "O", "O", "O", "O", "Ti", "Ti", "Ti", "Ti", "Ti", "Ti", "Ti", "O", "O", "O", "O", "O", "O", "O", "O", "O", "O", "O", "O", "O", "O", "Ti", "Ti", "Ti", "Ti", "Ti", "Ti", "Ti", "O", "O", "O", "O", "O", "O", "O", "O", "O", "O", "O", "O", "O", "O", "Ti", "Ti", "Ti", "Ti", "Ti", "Ti", "Ti", "O", "O", "O", "O", "O", "O", "O", "O", "O", "O", "O", "O", "O", "O", "Ti", "Ti", "Ti", "Ti", "Ti", "Ti", "Ti", "O", "O", "O", "O", "O", "O", "O", "O", "O", "O", "O", "O", "O", "O", "Ti", "Ti", "Ti", "Ti", "Ti", "Ti", "Ti", "O", "O", "O", "O", "O", "O", "O", "O", "O", "O", "O", "O", "O", "O", "Ti", "Ti", "Ti", "Ti", "Ti", "Ti", "Ti", "O", "O", "O", "O", "O", "O", "O", "Cu", "Cu", "Cu", "Cu", "Cu", "Cu", "Cu", "Cu", "Cu", "Cu", "Cu", "Cu", "Au", "Au", "Au", "Au", "Cu", "Cu", "Cu", "Cu", "Cu", "Cu", "Cu", "Cu", "Cu", "Cu", "Cu", "Cu", "Au", "Au", "Au", "Au", "Cu", "Cu", "Cu", "Cu", "Cu", "Cu", "Cu", "Cu", "Cu", "Cu", "Cu", "Cu", "Au", "Au", "Au", "Au", "Cu", "Cu", "Cu", "Cu", "Cu", "Cu", "Cu", "Cu", "Cu", "Cu", "Cu", "Cu", "Au", "Au", "Au", "Au"], "positions_angstrom": [[-12.176, -11.78, 5.574], [-12.177, -8.828, 5.574], [-7.594, -5.876, 5.575], [-12.177, -5.876, 5.574], [-7.594, -2.924, 5.576], [-3.01, 0.027, 5.575], [-7.593, 0.027, 5.575], [-11.672, -10.304, 6.546], [-11.673, -7.352, 6.546], [-7.09, -4.4, 6.547], [-11.673, -4.4, 6.546], [-7.09, -1.449, 6.548], [-2.506, 1.503, 6.546], [-7.089, 1.503, 6.547], [-10.476, -11.78, 7.33], [-10.476, -8.828, 7.329], [-5.894, -5.876, 7.33], [-10.477, -5.876, 7.33], [-5.894, -2.924, 7.331], [-1.309, 0.027, 7.33], [-5.893, 0.027, 7.331], [-12.912, -10.302, 17.147], [-12.916, -7.353, 17.15], [-8.336, -4.408, 17.139], [-12.921, -4.404, 17.145], [-8.334, -1.452, 17.132], [-3.743, 1.507, 17.142], [-8.33, 1.502, 17.133], [-9.29, -11.782, 17.964], [-9.301, -8.826, 17.969], [-4.713, -5.879, 17.95], [-9.308, -5.883, 17.964], [-4.715, -2.928, 17.948], [-0.127, 0.029, 17.961], [-4.707, 0.026, 17.948], [-10.145, -10.306, 18.931], [-10.153, -7.358, 18.922], [-5.569, -4.404, 18.896], [-10.156, -4.402, 18.91], [-5.565, -1.448, 18.895], [-0.978, 1.505, 18.916], [-5.562, 1.502, 18.902], [-12.438, -11.775, 19.48], [-12.437, -8.836, 19.486], [-7.868, -5.884, 19.467], [-12.444, -5.88, 19.476], [-7.863, -2.925, 19.452], [-3.273, 0.027, 19.461], [-7.86, 0.027, 19.453], [-11.552, -10.307, 20.293], [-11.584, -7.354, 20.298], [-6.99, -4.402, 20.26], [-11.567, -4.4, 20.274], [-6.982, -1.448, 20.255], [-2.402, 1.5, 20.275], [-6.979, 1.497, 20.263], [-10.536, -11.781, 21.225], [-10.545, -8.829, 21.246], [-5.957, -5.876, 21.185], [-10.544, -5.871, 21.201], [-5.951, -2.927, 21.159], [-1.365, 0.016, 21.182], [-5.945, 0.021, 21.174], [-12.744, -10.309, 21.848], [-12.763, -7.348, 21.823], [-8.156, -4.396, 21.8], [-12.753, -4.406, 21.837], [-8.148, -1.446, 21.805], [-3.568, 1.493, 21.814], [-8.146, 1.494, 21.81], [-9.298, -11.803, 22.544], [-9.299, -8.815, 22.561], [-4.708, -5.859, 22.502], [-9.298, -5.863, 22.507], [-4.721, -2.926, 22.48], [-0.138, 0.008, 22.505], [-4.711, 0.009, 22.503], [-9.824, -10.322, 23.647], [-9.934, -7.306, 23.578], [-5.346, -4.384, 23.525], [-9.881, -4.367, 23.554], [-5.35, -1.467, 23.518], [-0.789, 1.456, 23.551], [-5.315, 1.468, 23.551], [-12.924, -10.304, 12.527], [-12.926, -7.352, 12.527], [-8.345, -4.402, 12.526], [-12.928, -4.402, 12.527], [-8.344, -1.45, 12.526], [-3.757, 1.504, 12.526], [-8.342, 1.503, 12.525], [-9.296, -11.78, 13.385], [-9.3, -8.827, 13.386], [-4.719, -5.877, 13.386], [-9.303, -5.877, 13.386], [-4.715, -2.926, 13.385], [-0.128, 0.028, 13.386], [-4.711, 0.027, 13.384], [-10.166, -10.305, 14.308], [-10.169, -7.354, 14.309], [-5.585, -4.401, 14.305], [-10.17, -4.403, 14.307], [-5.582, -1.449, 14.304], [-0.996, 1.503, 14.308], [-5.58, 1.504, 14.305], [-12.455, -11.78, 14.834], [-12.458, -8.83, 14.835], [-7.878, -5.88, 14.831], [-12.461, -5.88, 14.834], [-7.877, -2.926, 14.828], [-3.288, 0.03, 14.831], [-7.873, 0.028, 14.827], [-11.568, -10.305, 15.686], [-11.578, -7.354, 15.688], [-6.996, -4.402, 15.683], [-11.579, -4.402, 15.685], [-6.99, -1.448, 15.677], [-2.401, 1.504, 15.684], [-6.986, 1.504, 15.681], [-10.628, -11.778, 16.613], [-10.633, -8.83, 16.613], [-6.052, -5.88, 16.602], [-10.637, -5.879, 16.61], [-6.051, -2.926, 16.601], [-1.461, 0.028, 16.608], [-6.046, 0.027, 16.601], [-12.863, -10.304, 7.933], [-12.863, -7.352, 7.933], [-8.281, -4.4, 7.934], [-12.864, -4.4, 7.933], [-8.28, -1.449, 7.934], [-3.696, 1.503, 7.933], [-8.28, 1.503, 7.934], [-9.332, -11.78, 8.784], [-9.333, -8.828, 8.785], [-4.75, -5.876, 8.786], [-9.333, -5.876, 8.785], [-4.75, -2.925, 8.786], [-0.164, 0.027, 8.785], [-4.748, 0.027, 8.786], [-10.154, -10.304, 9.679], [-10.156, -7.352, 9.679], [-5.572, -4.4, 9.68], [-10.156, -4.401, 9.68], [-5.571, -1.449, 9.68], [-0.987, 1.503, 9.679], [-5.57, 1.503, 9.68], [-12.436, -11.78, 10.228], [-12.437, -8.829, 10.228], [-7.856, -5.877, 10.228], [-12.438, -5.877, 10.228], [-7.855, -2.924, 10.228], [-3.269, 0.027, 10.228], [-7.854, 0.028, 10.228], [-11.598, -10.305, 11.113], [-11.6, -7.353, 11.113], [-7.019, -4.4, 11.115], [-11.602, -4.401, 11.114], [-7.016, -1.449, 11.114], [-2.43, 1.502, 11.113], [-7.014, 1.503, 11.114], [-10.626, -11.78, 12.0], [-10.628, -8.828, 12.0], [-6.047, -5.877, 12.0], [-10.63, -5.877, 12.0], [-6.046, -2.925, 12.0], [-1.459, 0.028, 12.001], [-6.044, 0.027, 12.0], [-14.356, -6.073, 25.608], [-18.912, -18.707, 25.506], [-18.974, -13.398, 25.485], [-14.444, -11.053, 25.464], [-14.429, -8.502, 25.564], [-18.974, -21.256, 25.483], [-18.998, -16.001, 25.485], [-14.449, -13.635, 25.506], [-12.163, -7.453, 25.633], [-21.344, -17.074, 25.646], [-16.797, -14.806, 25.661], [-16.794, -9.614, 25.644], [-12.137, -10.004, 25.56], [-21.262, -19.664, 25.554], [-16.707, -17.421, 25.56], [-16.737, -12.2, 25.558], [-12.914, -8.757, 27.701], [-22.061, -18.366, 27.694], [-17.481, -16.145, 27.7], [-17.502, -10.964, 27.699], [-12.923, -11.332, 27.696], [-12.879, -6.176, 27.718], [-17.448, -18.726, 27.711], [-17.476, -13.542, 27.709], [-15.193, -7.31, 27.714], [-19.711, -19.882, 27.66], [-19.711, -14.706, 27.648], [-15.167, -12.466, 27.665], [-15.196, -9.884, 27.69], [-10.595, -7.688, 27.704], [-19.737, -17.304, 27.66], [-15.174, -15.06, 27.66], [-15.959, -8.593, 29.83], [-20.543, -21.139, 29.83], [-20.543, -15.973, 29.83], [-15.959, -13.759, 29.83], [-11.376, -8.962, 29.83], [-20.543, -18.556, 29.83], [-15.959, -16.342, 29.83], [-15.959, -11.176, 29.83], [-13.668, -10.069, 29.83], [-22.834, -19.663, 29.83], [-18.251, -17.449, 29.83], [-18.251, -12.283, 29.83], [-13.668, -7.486, 29.83], [-18.251, -20.032, 29.83], [-18.251, -14.866, 29.83], [-13.668, -12.652, 29.83], [-14.432, -6.134, 31.976], [-19.015, -18.679, 31.976], [-19.015, -13.513, 31.976], [-14.432, -11.299, 31.976], [-14.432, -8.716, 31.976], [-19.015, -21.262, 31.976], [-19.015, -16.096, 31.976], [-14.432, -13.882, 31.976], [-12.14, -7.609, 31.976], [-21.307, -17.203, 31.976], [-16.723, -14.989, 31.976], [-16.723, -9.823, 31.976], [-12.14, -10.192, 31.976], [-21.307, -19.786, 31.976], [-16.723, -17.572, 31.976], [-16.723, -12.406, 31.976]]}, "notes_on_the_results": {"warnings": ["The energies of rutile's (100) slabs converge slowly with their thickness, and no thicker one was tried under this film."], "why_null": "work_to_part_before_sides_relax_J_per_m2, work_to_part_by_PET_MAD_J_per_m2 and given_back_as_sides_relax_J_per_m2 weren't calculated for the slabs that give the work to part. Values of electron_barrier_with_HSE06_edges_eV and barrier_range_over_the_middle_atoms_eV that aren't known to be sound are left out."}, "run_times": ["search of a film's placings with PET-MAD (148 atoms): 136 s on 16 vCPUs (AMD EPYC).", "r²SCAN+rVV10 relaxation of a slab, 5 runs (64 to 148 atoms): 54 to 417 s each on 16 vCPUs (AMD EPYC, Intel Xeon).", "r²SCAN+rVV10 relaxation of a joined cell (232 atoms): 496 s on 32 vCPUs (AMD EPYC).", "r²SCAN+rVV10 relaxation of a bare slab, 2 runs (168 atoms): 55 to 323 s each on 32 vCPUs (AMD EPYC, Intel Xeon).", "r²SCAN+rVV10 relaxation of a bare film in the DFT code, 2 runs (64 atoms): 127 to 162 s each on 16 vCPUs (Intel Xeon)."]}